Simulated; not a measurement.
{"material": "amorphous Hf₀.₇Zn₀.₃O₁.₇ on 4H-SiC", "family": "amorphous insulators on GaN and silicon carbide", "design": {"channel": "4H-SiC", "host": "Hf", "guest": "Zn", "share": 0.3, "nitrogen": 0}, "what": "band alignment of amorphous Hf₀.₇Zn₀.₃O₁.₇ on 4H-SiC(0001)", "method": "The line-up is the mean of 10 stacks in r²SCAN, and the insulator's edges are the median of 6 vibrating cells in dielectric-dependent PBE0. All were quenched with the learned potential PET-MAD. The channel's edges are HSE06's, with spin–orbit coupling. The code is our DFT code, but for the channel's lattice and spin–orbit shift and the permittivity, which are VASP's. The interfaces are abrupt, with no interlayer. A stack has a gap if r²SCAN gives it over 0.3 eV at its one k-point. The others are averaged in, and the barriers are unsound if they are the majority. The optical permittivity is from r²SCAN in VASP.", "check_against_measurements": {"summary": "Barriers for holes were compared with 18 photoemission values from three groups, mostly of simple oxides on GaN. A change of insulator within one group's values was 0.63 eV off, against 1.03 eV for predicting no change, but among the metal oxides alone it was hardly better than predicting no change. Barriers for electrons failed the same check (1.6 eV off, no better than no change), and oxynitrides, the interface's own dipole and the other properties are unchecked.", "properties": {"barrier for holes": {"bar": "missed, with an error in a change of 0.63 eV, where 0.5 was allowed and predicting no change gives 1.03", "least_change_taken_as_resolved": "0.65 eV"}}, "failed": {"barrier for electrons": "an error in a change of 1.63 eV, against a bar of 0.50 and 1.60 for predicting no change"}}, "known_limit": "Against 12 measured cases on GaN and SiC, ten of this method's conduction edges were within about 0.8 eV, as often high as low. MgO's was about 3 eV too low, and that of an oxide of Al and Ti 1.5 eV too high. So a change in the barrier for electrons between insulators was no better than predicting none.", "caveats": ["By our own rule, a cell is partly crystallised if its cations' strongest Bragg peak is over half a perfect crystal's. Glassy ones have 0.15 to 0.4 of it, and some lie between.", "The hybrid's gaps of these glasses can miss those of real films by about 2 eV either way. Silica's is 9.9 eV against a measured 8.9 (Afanas'ev and Stesmans, 2000), and MgO's barriers on GaN are 2.3 eV for holes and 0.1 for electrons, against a measured 1.2 and 2.8 (Supardan and colleagues, 2019)."], "against_photoemission": "This very pair wasn't compared. In the check's HfO₂ on 4H-SiC, the insulator's conduction edge over the channel's valence edge is 0.23 eV above one group's measured value, and the barrier for holes is 0.57 eV above one group's measured value. This design may miss by another amount.", "percent_of_stacks_with_a_gap": 100.0, "channel_gap_ev": 3.137, "values": {"electron_barrier_ev": 0.491, "hole_barrier_ev": 1.948, "insulator_gap_ev": 5.577, "density_g_cm3": 8.303, "optical_permittivity": 4.085}, "standard_errors_of_sampling": {"electron_barrier_ev": 0.074, "hole_barrier_ev": 0.075, "insulator_gap_ev": 0.069, "density_g_cm3": 0.091, "optical_permittivity": 0.036}, "partly_crystallised_but_counted_with_the_rest": {"stacks": "1 of 10", "cells_of_the_glass": "0 of 6"}, "definitions": "The barrier for holes is the channel's valence edge less the insulator's, and that for electrons is the insulator's conduction edge less the channel's. By our own rule, the glass's valence edge passes over one filled level for every 20 anions, which in oxides usually puts it 0.2 to 0.7 eV under the highest, and with nitrogen can put it further. Its conduction edge passes over up to as many empty levels that are spread over fewer than ten atoms.", "run_times": ["r²SCAN and HSE06 on the channel's crystal in our DFT code (8 atoms): 8 s on 16 vCPUs (Intel Xeon).", "melt, quench and vibrations of the glass with PET-MAD, 6 runs (108 atoms): 2,441 to 2,652 s each on 4 vCPUs (AMD EPYC).", "r²SCAN relaxation of the glass in our DFT code, 6 runs (108 atoms): 126 to 662 s each on 16 vCPUs (AMD EPYC, Intel Xeon).", "levels of the glass in our DFT code, once with HSE06 and twice with dielectric-dependent PBE0, 6 runs (108 atoms): 443 to 1,115 s each on 16 vCPUs (AMD EPYC, Intel Xeon).", "melt and quench of the insulator on the channel with PET-MAD, 10 runs (280 atoms): 715 to 3,038 s each on 16 vCPUs (AMD EPYC, Intel Xeon).", "r²SCAN relaxation of the stack in our DFT code, 10 runs (376 atoms): 343 to 700 s each on 16 vCPUs (AMD EPYC, Intel Xeon)."]}